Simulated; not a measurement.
{"material": "amorphous SiO₂/largely crystalline HfO₂ with an oxide layer of 75% Al and 25% Pb", "family": "dipole layers between amorphous silica and largely crystalline hafnia", "design": {"dopant": "Pb", "codopant": "Al", "share": 75}, "added_cations_1e14_per_cm2": {"Al": 5.44, "Pb": 1.81}, "method": "Learned potentials made this structure. NEP89 quenched the two films, and PET-MAD relaxed them, and then, with every mass set to 25 u, melted the middle of the stack at 5000 K, held it at 3200 K for 4.5 ps, cooled it to 1400 K in 9 ps and then to 100 K, and relaxed it. r²SCAN at 500 eV (PAW, Γ point, dipole correction) then relaxed it for up to 12 steps, towards 0.12 eV/Å. Atoms tagged 0 stayed where the potentials put them, and those tagged 2 moved as one body. The undoped stacks' and crystalline oxides' values were calculated beforehand in the DFT code, with the same PAW files. A threshold shift is the vacuum step of a blank, which is the same stack with a layer of HfO₂, less this stack's.", "check_against_measurements": "This method missed its check: for six elements, differences between mean shifts were 0.32 V off, where 0.25 was allowed and predicting no change gives 0.44. That supports a large change's direction, and not its size. The other quantities are unchecked. Measured with Al alone, in other stacks: +40 mV for each 10¹⁴/cm² (Suarez-Segovia et al., IEEE Electron Device Letters), and +0.12 V for 0.56 nm of its oxide (Zheng et al., IEEE Transactions on Electron Devices, 2022). No measured shift was compared for Pb.", "limits": "There is no silicon channel, gate metal or fixed charge, and the layer was put at the interface by hand. The potentials have no explicit long-range electrostatics. PET-MAD's energies favour large dipoles more than r²SCAN's do, so it probably exaggerates differences between layers. The slab's free faces can set its gap. The melt's height is fixed by an assumed volume for each oxide, which the added thickness mostly repeats.", "note": "This is one small glass. Its step scatters from glass to glass by 0.6 to 1.2 V, depending on the layer, so only the mean of many is a prediction. A state's shares are as the DFT code divides it among the atoms, and another division would give other shares.", "zero_of_the_shifts": "The blank only adds HfO₂ to HfO₂, which should shift nothing, yet its vacuum step lies 0.26 ± 0.05 V from that of the stack with no layer, for an unknown cause. So the zero of these shifts is unsure by about that much, and those from the blank were mostly more negative than the measured ones. This layer's mean shift is negative from the blank and positive from the stack with no layer, so the calculation doesn't show which way it moves a threshold.", "threshold_shift_of_all_cells_V": {"mean": -0.208, "standard_error": 0.081, "cells": 128, "mean_from_the_stack_with_no_layer": 0.057}, "r2SCAN": {"vacuum_step_hafnia_less_silica_eV": -2.515, "slab_gap_eV": 3.736, "highest_filled_state_shares": {"O": 0.91, "Si": 0.02, "Hf": 0.01, "Al": 0.0, "Pb": 0.05}, "lowest_empty_state_shares": {"O": 0.4, "Si": 0.0, "Hf": 0.6, "Al": 0.0, "Pb": 0.0}, "threshold_shift_V": 1.599, "largest_force_left_eV_per_angstrom": 0.102, "dopants": {"Al": {"effective_coordination_number": 4.0, "oxygen_bond_angstrom": 1.774, "share_of_its_oxygens_on_Si": 0.35, "share_of_its_oxygens_on_Hf": 0.6}, "Pb": {"effective_coordination_number": 3.53, "oxygen_bond_angstrom": 2.383, "share_of_its_oxygens_on_Si": 0.12, "share_of_its_oxygens_on_Hf": 0.88}}, "Si_O_Si_bridges": 43, "oxygens_on_one_Si": 10, "O_O_bonds": 0}, "structure_from_the_learned_potentials": {"cell_angstrom": [10.5, 10.5, 29.0], "elements": "O O O O O O O O O O Si O O Si O Si O Si Si Si O O Si O Si Si O O O O O O O O O Si Si Si Si O O O O Si Si Si Si O O O O O O Si O Si Si Si O Si Si O O O Si O O O O O O O O O Hf O O Hf O O O O Hf Hf O Hf Hf O O O O O O O Hf Hf Hf O O O Hf O O O O Hf O O O O O Hf Hf O O O O Hf O O O Hf Hf O O Hf Hf O O O Hf O Hf O O Hf Hf O Hf O Hf O O O O O Al O Al Al Al Al O O O O O O O Pb O Al Pb", "tags": "1111110101100110011011001100011111101000000011001010110101000101010000002122121222221111211211111221122111122212122222112121221122222111112122111111111111111111111", "positions_angstrom": [[1.731, 4.598, 12.009], [3.126, 6.92, 12.33], [9.794, 10.494, 10.913], [1.555, 0.424, 9.744], [9.978, 4.6, 10.841], [10.005, 3.65, 13.321], [4.453, 9.65, 6.846], [9.914, 0.165, 13.539], [8.537, 1.467, 6.398], [8.538, 6.746, 11.005], [3.027, 5.416, 11.596], [7.376, 3.233, 5.085], [0.946, 4.693, 7.087], [3.38, 1.498, 12.699], [5.849, 0.01, 10.628], [6.876, 3.673, 9.008], [5.668, 2.308, 6.61], [6.11, 0.237, 12.231], [1.746, 1.947, 10.284], [7.638, 4.477, 6.126], [7.491, 4.682, 10.063], [6.967, 2.121, 9.488], [7.037, 1.801, 5.87], [3.736, 7.984, 8.905], [2.501, 2.307, 15.403], [0.046, 10.342, 9.541], [4.227, 7.091, 6.499], [0.634, 2.072, 6.678], [2.06, 8.692, 6.98], [8.354, 8.994, 12.12], [4.484, 4.988, 12.296], [3.43, 5.661, 10.009], [7.62, 0.902, 12.387], [0.577, 2.326, 11.351], [8.253, 7.32, 13.909], [10.15, 5.696, 7.11], [8.906, 7.528, 12.354], [1.544, 3.213, 7.416], [5.978, 0.838, 9.257], [6.539, 0.26, 5.493], [0.088, 8.867, 8.812], [5.784, 6.479, 8.475], [7.687, 3.846, 7.624], [4.573, 2.698, 7.736], [4.762, 6.642, 12.428], [4.594, 6.783, 9.594], [0.469, 8.68, 7.23], [9.09, 5.178, 5.985], [5.368, 7.16, 10.992], [5.279, 3.87, 8.65], [5.574, 6.903, 13.778], [10.352, 9.984, 6.454], [3.098, 2.103, 11.177], [8.964, 10.488, 12.278], [9.738, 0.863, 8.585], [0.3, 3.794, 11.943], [5.798, 6.813, 6.868], [8.903, 5.476, 10.08], [4.536, 1.378, 8.692], [9.944, 0.983, 6.984], [3.575, 8.362, 7.316], [5.987, 9.412, 13.107], [6.461, 5.6, 6.039], [2.39, 0.258, 12.983], [6.073, 9.755, 6.709], [4.982, 1.269, 12.744], [9.519, 5.755, 8.604], [6.605, 8.215, 6.557], [3.15, 3.108, 7.075], [6.627, 10.364, 8.125], [1.504, 2.949, 9.004], [10.481, 7.232, 6.713], [4.696, 1.344, 22.098], [10.205, 2.951, 19.544], [1.194, 8.065, 23.488], [1.191, 9.319, 21.904], [8.452, 10.282, 17.879], [6.443, 5.48, 22.387], [4.989, 10.134, 17.979], [1.196, 6.593, 22.1], [6.442, 4.105, 23.858], [8.19, 9.321, 21.905], [9.943, 5.482, 22.387], [4.696, 2.813, 23.489], [5.043, 4.795, 18.092], [1.224, 4.295, 19.769], [9.687, 1.445, 18.295], [0.835, 5.378, 18.063], [8.193, 6.596, 22.097], [3.612, 8.802, 16.044], [2.592, 2.894, 19.228], [1.197, 4.067, 21.908], [6.483, 7.847, 20.226], [6.52, 10.442, 20.259], [10.405, 7.234, 14.74], [1.019, 9.47, 19.61], [3.236, 1.144, 18.374], [2.945, 1.666, 23.915], [2.943, 4.106, 23.866], [10.09, 5.274, 15.609], [8.34, 4.033, 19.781], [9.939, 1.667, 23.915], [2.946, 6.917, 23.915], [6.425, 4.935, 20.23], [8.228, 5.396, 18.297], [6.249, 6.416, 18.571], [2.075, 3.739, 16.003], [6.443, 9.357, 23.863], [8.194, 1.348, 22.089], [4.694, 6.595, 22.096], [3.004, 10.168, 20.043], [9.941, 0.231, 22.388], [4.498, 3.914, 19.72], [6.442, 6.914, 23.914], [9.944, 6.916, 23.913], [4.7, 9.32, 21.902], [4.691, 4.068, 21.906], [2.943, 0.231, 22.387], [1.303, 8.307, 18.004], [7.856, 2.335, 18.907], [1.193, 1.343, 22.104], [4.952, 9.171, 19.826], [4.695, 8.065, 23.487], [9.82, 0.076, 20.19], [2.944, 9.358, 23.856], [8.194, 2.815, 23.484], [9.102, 3.598, 15.093], [4.925, 2.058, 19.088], [8.194, 4.073, 21.902], [6.448, 1.664, 23.912], [8.193, 8.065, 23.488], [9.942, 4.108, 23.859], [6.446, 0.228, 22.387], [2.971, 5.237, 20.288], [1.672, 6.672, 15.712], [9.775, 6.758, 18.313], [8.1, 9.205, 19.834], [5.925, 6.851, 16.597], [1.194, 2.816, 23.492], [6.713, 9.079, 15.797], [2.944, 5.478, 22.392], [9.939, 9.358, 23.86], [9.953, 5.394, 20.258], [9.463, 2.345, 16.58], [4.609, 7.699, 18.528], [3.164, 2.572, 13.934], [1.218, 5.127, 16.361], [9.914, 8.072, 19.788], [5.065, 8.505, 16.851], [1.063, 0.031, 14.113], [2.032, 8.319, 16.34], [6.661, 8.246, 14.175], [1.153, 0.599, 18.367], [10.449, 7.28, 12.762], [0.961, 8.978, 15.032], [9.475, 7.82, 16.469], [3.56, 1.712, 16.523], [1.277, 1.291, 15.296], [7.812, 7.886, 18.243], [6.34, 1.543, 17.337], [7.264, 4.005, 15.193], [8.12, 8.888, 16.818], [5.256, 4.993, 15.406]]}, "structure_after_r2SCAN": {"cell_angstrom": [10.5, 10.5, 29.0], "elements": "O O O O O O O O O O Si O O Si O Si O Si Si Si O O Si O Si Si O O O O O O O O O Si Si Si Si O O O O Si Si Si Si O O O O O O Si O Si Si Si O Si Si O O O Si O O O O O O O O O Hf O O Hf O O O O Hf Hf O Hf Hf O O O O O O O Hf Hf Hf O O O Hf O O O O Hf O O O O O Hf Hf O O O O Hf O O O Hf Hf O O Hf Hf O O O Hf O Hf O O Hf Hf O Hf O Hf O O O O O Al O Al Al Al Al O O O O O O O Pb O Al Pb", "tags": "1111110101100110011011001100011111101000000011001010110101000101010000002122121222221111211211111221122111122212122222112121221122222111112122111111111111111111111", "positions_angstrom": [[1.792, 4.641, 12.016], [3.228, 6.93, 12.382], [9.932, 10.498, 10.932], [1.611, 0.431, 9.684], [10.034, 4.532, 10.784], [10.092, 3.693, 13.289], [4.453, 9.65, 6.846], [10.001, 0.093, 13.538], [8.537, 1.467, 6.398], [8.608, 6.687, 11.03], [3.11, 5.44, 11.622], [7.376, 3.233, 5.085], [0.946, 4.693, 7.087], [3.502, 1.547, 12.595], [5.889, -0.007, 10.621], [6.876, 3.673, 9.008], [5.668, 2.308, 6.61], [6.202, 0.253, 12.202], [1.82, 1.941, 10.249], [7.638, 4.477, 6.126], [7.511, 4.663, 10.074], [6.964, 2.121, 9.49], [7.037, 1.801, 5.87], [3.736, 7.984, 8.905], [2.662, 2.346, 15.278], [0.095, 10.352, 9.514], [4.227, 7.091, 6.499], [0.634, 2.072, 6.678], [2.06, 8.692, 6.98], [8.424, 8.984, 12.055], [4.582, 5.007, 12.282], [3.464, 5.683, 10.033], [7.723, 0.898, 12.344], [0.705, 2.31, 11.384], [8.452, 7.355, 13.879], [10.15, 5.696, 7.11], [9.037, 7.536, 12.305], [1.544, 3.213, 7.416], [5.978, 0.838, 9.257], [6.539, 0.26, 5.493], [0.088, 8.867, 8.812], [5.784, 6.479, 8.475], [7.687, 3.846, 7.624], [4.573, 2.698, 7.736], [4.871, 6.661, 12.409], [4.614, 6.803, 9.59], [0.469, 8.68, 7.23], [9.09, 5.178, 5.985], [5.418, 7.199, 10.965], [5.279, 3.87, 8.65], [5.775, 6.92, 13.7], [10.352, 9.984, 6.454], [3.208, 2.138, 11.078], [9.053, 10.47, 12.256], [9.738, 0.863, 8.585], [0.392, 3.797, 11.904], [5.798, 6.813, 6.868], [8.936, 5.432, 10.074], [4.536, 1.378, 8.692], [9.944, 0.983, 6.984], [3.575, 8.362, 7.316], [6.084, 9.455, 13.113], [6.461, 5.6, 6.039], [2.512, 0.31, 12.871], [6.073, 9.755, 6.709], [5.099, 1.321, 12.695], [9.519, 5.755, 8.604], [6.605, 8.215, 6.557], [3.15, 3.108, 7.075], [6.627, 10.364, 8.125], [1.504, 2.949, 9.004], [10.481, 7.232, 6.713], [5.028, 1.401, 21.95], [10.528, 3.038, 19.391], [1.525, 8.122, 23.34], [1.523, 9.376, 21.756], [8.76, 10.359, 17.753], [6.774, 5.538, 22.239], [5.255, 10.221, 17.831], [1.528, 6.65, 21.952], [6.774, 4.163, 23.709], [8.521, 9.378, 21.757], [10.275, 5.539, 22.239], [5.027, 2.87, 23.341], [5.354, 4.872, 17.955], [1.547, 4.383, 19.611], [9.998, 1.516, 18.176], [1.151, 5.481, 17.928], [8.524, 6.653, 21.949], [3.945, 8.809, 15.857], [2.909, 2.992, 19.056], [1.528, 4.125, 21.76], [6.806, 7.922, 20.085], [6.846, 10.517, 20.108], [10.68, 7.329, 14.605], [1.352, 9.544, 19.449], [3.544, 1.225, 18.223], [3.277, 1.723, 23.767], [3.274, 4.164, 23.718], [10.326, 5.406, 15.544], [8.667, 4.11, 19.637], [10.27, 1.724, 23.767], [3.277, 6.974, 23.767], [6.749, 5.013, 20.086], [8.551, 5.468, 18.154], [6.573, 6.494, 18.431], [2.243, 3.768, 15.902], [6.774, 9.414, 23.715], [8.525, 1.406, 21.941], [5.025, 6.653, 21.948], [3.327, 10.256, 19.922], [10.272, 0.288, 22.24], [4.811, 3.987, 19.572], [6.774, 6.972, 23.766], [10.275, 6.974, 23.765], [5.031, 9.377, 21.754], [5.022, 4.126, 21.758], [3.274, 0.288, 22.239], [1.669, 8.412, 17.843], [8.165, 2.412, 18.791], [1.524, 1.401, 21.956], [5.272, 9.264, 19.678], [5.026, 8.122, 23.339], [10.14, 0.147, 20.053], [3.275, 9.415, 23.708], [8.525, 2.872, 23.336], [9.282, 3.744, 15.08], [5.238, 2.142, 18.931], [8.525, 4.13, 21.754], [6.78, 1.721, 23.764], [8.524, 8.123, 23.34], [10.273, 4.166, 23.711], [6.777, 0.286, 22.239], [3.291, 5.316, 20.152], [1.958, 6.732, 15.557], [10.082, 6.843, 18.135], [8.425, 9.276, 19.685], [6.233, 6.917, 16.469], [1.525, 2.874, 23.344], [6.977, 9.161, 15.71], [3.276, 5.536, 22.244], [10.27, 9.415, 23.712], [10.277, 5.469, 20.123], [9.715, 2.446, 16.488], [4.937, 7.786, 18.39], [3.266, 2.641, 13.802], [1.478, 5.211, 16.222], [10.241, 8.151, 19.611], [5.374, 8.591, 16.725], [1.201, 0.086, 14.004], [2.358, 8.375, 16.164], [6.848, 8.278, 14.107], [1.465, 0.683, 18.245], [10.608, 7.362, 12.634], [1.26, 9.031, 14.894], [9.787, 7.948, 16.339], [3.769, 1.76, 16.358], [1.438, 1.325, 15.205], [8.125, 7.961, 18.097], [6.662, 1.648, 17.166], [7.434, 4.074, 15.26], [8.414, 8.981, 16.681], [5.434, 5.073, 15.348]]}, "run_times": ["melt and quench of 2 cells with the learned potential PET-MAD, 64 runs (163 atoms): 2,264 to 5,360 s each on 4 vCPUs (AMD EPYC, Intel Xeon).", "r²SCAN relaxation, 128 runs (163 atoms): 98 to 851 s each on 16 vCPUs (AMD EPYC, Intel Xeon).", "HSE06 single point, 4 runs (163 atoms): 408 to 839 s each on 16 vCPUs (AMD EPYC, Intel Xeon)."]}